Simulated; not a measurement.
{"material": "amorphous Nb₅₅Ga₄₅ oxide", "family": "optical oxide films and glasses", "design": {"base": "Nb", "second": "Ga", "second_percent": 45, "third": null, "third_percent": 0, "fourth": null, "fourth_percent": 0}, "nominal_atomic_percent": {"Ga": 14.75, "Nb": 18.03, "O": 67.21}, "method": "One cell of this glass, which learned potentials quenched from the melt and DFT then relaxed. One cell's values scatter about the glass's. Springs kept the hot anions from pairing. So fast a quench leaves more disorder than a real glass has, and the composition may really crystallise or unmix. VASP then calculated the cells in r²SCAN+rVV10 at one k-point, without spin. A cell counts as relaxed if no force is over 0.15 eV/Å. A learned potential proposes how the ions follow a strain or a field, and directions in which it slides are pinned. That can leave one cell's modulus a fifth too high. The moduli are Voigt's averages, an upper bound. Neighbours are counted within 1.32 times the cation's usual distance to its three nearest anions, and their means are over the cations. The mean bond length averages each kind of bond's median. The formation energy is from the elements' crystals and molecules, whose runs had their own cutoff and k-meshes, with no correction. The electrons' responses are plain r²SCAN's. The spectrum is of independent electrons on a finer mesh, with the empty bands raised by HSE06's shift. Tauc's line is fitted where α is 30,000 to 200,000 per cm, and no gap is given where it ends well below the cells' lowest transitions. The index is at 633 nm, from ε∞ in a finite field, with that spectrum's dispersion.", "check_against_measurements": {"summary": "Against measurements on dense films and bulk glasses of oxides and oxynitrides, this method's mean error, and its root-mean-square error in a change, were: density 1% low and 5% (45 cases); Young's modulus 18% low and 21% (29 cases); index 1% high and 3% (34 cases); dielectric constant κ 3% low and 37% (76 cases); Tauc gap 13% low and 23% (31 cases, and 1 with no value). Over amorphous materials of all sorts, they were 1% high and 2% for 50 bond lengths, and 1% high and 13% for 53 coordination numbers. No formation energy or thermal conductivity was compared.", "properties": {"density": {"bar": "met", "least_change_taken_as_resolved": "12%"}, "Young's modulus": {"bar": "missed, with an error in a change of 21% (23% among films), against a bar of 11% and 64% for predicting no change", "least_change_taken_as_resolved": "26%"}, "refractive index": {"bar": "missed, with an error in a change of 4.1% among films, against a bar of 3.5% and 19% for predicting no change", "least_change_taken_as_resolved": "7%"}, "dielectric constant κ": {"bar": "missed, with an error in a change of 37% (45% among films), against a bar of 15% and 90% for predicting no change", "least_change_taken_as_resolved": "57%"}, "Tauc gap": {"bar": "missed, with an error in a change of 23%, against a bar of 9% and 39% for predicting no change", "least_change_taken_as_resolved": "26%"}, "mean bond length": {"bar": "missed, with an error in a change of 2.7% among films, against a bar of 2% and 22% for predicting no change", "least_change_taken_as_resolved": "4%"}, "mean coordination number": {"bar": "missed, with an error in a change of 13% (15% among films), against a bar of 10% and 69% for predicting no change", "least_change_taken_as_resolved": "17%"}}}, "atoms_in_the_cell": {"Ga": 15, "Nb": 17, "O": 65}, "density_g_per_cm3": 4.452, "youngs_modulus_gpa": 74.243, "mean_coordination": 5.062, "mean_bond_length_angstrom": 1.929, "formation_energy_ev_per_atom": -2.498, "static_dielectric_constant": 12.606, "refractive_index": 1.976, "bulk_modulus_gpa": 56.187, "shear_modulus_gpa": 29.006, "electronic_dielectric_constant": 3.75, "hse06_gap_between_levels_at_gamma_ev": 4.544, "failures": [], "structure_from_the_learned_potential": {"cubic_cell_side_angstrom": 11.045, "positions_angstrom": {"Ga": [[8.986, 5.975, 4.089], [10.69, 7.005, 6.527], [4.209, 7.737, 6.238], [8.652, 3.78, 8.141], [8.899, 9.103, 5.029], [4.012, 2.957, 7.558], [0.267, 4.638, 2.504], [6.396, 10.378, 3.791], [1.004, 9.82, 1.507], [0.2, 1.632, 1.103], [0.427, 0.318, 8.096], [4.789, 0.968, 2.14], [6.557, 4.108, 0.661], [6.449, 7.53, 0.503], [6.35, 2.273, 9.084]], "Nb": [[4.19, 9.489, 10.665], [3.547, 8.651, 3.217], [5.012, 11.026, 6.84], [7.874, 1.427, 1.104], [9.961, 7.64, 1.074], [3.503, 3.837, 1.751], [2.33, 7.121, 0.6], [5.724, 6.179, 3.236], [8.205, 10.822, 8.177], [2.335, 5.712, 8.313], [10.967, 4.718, 10.418], [8.467, 7.276, 9.177], [1.843, 1.972, 4.0], [1.13, 9.618, 5.255], [3.0, 1.278, 10.274], [5.853, 5.451, 8.417], [0.469, 3.572, 6.896]], "O": [[3.558, 1.974, 3.062], [5.308, 7.771, 2.069], [5.209, 2.926, 1.294], [1.911, 0.497, 5.005], [9.147, 6.846, 2.466], [9.836, 6.403, 10.332], [3.73, 1.343, 6.761], [3.602, 7.68, 10.3], [0.883, 3.942, 9.003], [4.608, 4.747, 3.179], [0.815, 8.28, 0.316], [5.738, 3.62, 7.545], [3.034, 9.096, 1.165], [10.45, 9.979, 4.686], [6.671, 0.704, 2.479], [5.966, 0.265, 5.302], [2.632, 4.056, 7.211], [3.16, 9.014, 5.082], [1.567, 1.244, 9.178], [9.879, 10.981, 8.916], [1.768, 9.598, 3.192], [9.227, 7.271, 5.398], [3.296, 5.335, 0.733], [4.678, 10.268, 3.053], [9.743, 4.105, 6.715], [5.456, 6.47, 6.978], [10.261, 9.297, 1.829], [6.203, 0.419, 8.213], [0.003, 3.478, 0.902], [9.828, 7.673, 8.008], [1.468, 6.15, 9.974], [7.022, 1.206, 10.571], [0.383, 5.985, 1.218], [6.476, 6.789, 9.77], [7.797, 9.104, 8.819], [0.027, 1.834, 7.167], [8.289, 8.016, 0.134], [5.956, 9.255, 10.899], [4.347, 2.227, 9.3], [2.609, 2.672, 0.448], [8.444, 10.282, 6.477], [0.422, 1.585, 2.927], [1.934, 3.929, 2.834], [0.682, 5.655, 7.162], [4.906, 9.219, 7.043], [8.005, 2.072, 8.17], [9.464, 3.905, 9.8], [0.859, 7.799, 5.447], [1.224, 3.281, 5.209], [6.534, 5.789, 1.368], [1.353, 0.313, 0.577], [4.199, 0.319, 0.535], [8.005, 3.219, 1.402], [9.587, 0.867, 0.906], [1.057, 10.028, 7.092], [7.191, 5.637, 4.179], [7.531, 9.046, 3.874], [7.954, 5.599, 8.17], [2.606, 7.1, 2.509], [4.693, 7.333, 4.427], [4.073, 5.236, 9.04], [6.541, 3.972, 9.912], [2.871, 7.165, 7.383], [10.258, 4.735, 3.914], [3.608, 10.562, 9.279]]}}, "structure_relaxed_by_dft": {"cubic_cell_side_angstrom": 11.098, "positions_angstrom": {"Ga": [[9.019, 5.987, 4.103], [10.73, 7.015, 6.555], [4.221, 7.79, 6.261], [8.735, 3.819, 8.152], [8.936, 9.137, 5.063], [4.021, 2.956, 7.607], [0.259, 4.641, 2.509], [6.436, 10.404, 3.742], [0.989, 9.862, 1.527], [0.229, 1.656, 1.107], [0.402, 0.369, 8.151], [4.829, 0.999, 2.147], [6.554, 4.111, 0.662], [6.458, 7.556, 0.489], [6.401, 2.295, 9.109]], "Nb": [[4.211, 9.524, 10.77], [3.552, 8.698, 3.239], [5.084, 0.012, 6.781], [7.927, 1.417, 1.068], [10.004, 7.657, 1.085], [3.496, 3.846, 1.776], [2.335, 7.151, 0.629], [5.733, 6.218, 3.235], [8.226, 10.844, 8.239], [2.374, 5.767, 8.382], [11.041, 4.761, 10.47], [8.5, 7.285, 9.241], [1.868, 1.975, 4.039], [1.11, 9.662, 5.29], [3.03, 1.267, 10.335], [5.881, 5.473, 8.442], [0.515, 3.643, 6.943]], "O": [[3.578, 1.981, 3.095], [5.335, 7.818, 2.081], [5.211, 2.916, 1.315], [1.923, 0.473, 5.008], [9.195, 6.861, 2.481], [9.901, 6.436, 10.379], [3.784, 1.361, 6.747], [3.661, 7.69, 10.433], [0.916, 4.001, 9.05], [4.615, 4.779, 3.175], [0.817, 8.308, 0.349], [5.74, 3.657, 7.582], [3.018, 9.135, 1.201], [10.486, 10.016, 4.687], [6.714, 0.67, 2.429], [6.04, 0.286, 5.251], [2.661, 4.097, 7.289], [3.139, 9.034, 5.114], [1.607, 1.245, 9.218], [9.896, 11.085, 8.964], [1.755, 9.611, 3.221], [9.267, 7.29, 5.412], [3.267, 5.329, 0.747], [4.682, 10.321, 3.067], [9.846, 4.227, 6.744], [5.469, 6.528, 7.023], [10.292, 9.322, 1.832], [6.252, 0.448, 8.184], [0.009, 3.509, 0.903], [9.842, 7.657, 8.042], [1.485, 6.195, 10.042], [7.093, 1.198, 10.567], [0.39, 6.017, 1.234], [6.51, 6.822, 9.802], [7.856, 9.134, 8.907], [0.025, 1.927, 7.267], [8.319, 7.998, 0.146], [5.989, 9.302, 10.969], [4.378, 2.209, 9.345], [2.616, 2.651, 0.47], [8.488, 10.286, 6.546], [0.453, 1.624, 2.939], [1.937, 3.94, 2.861], [0.747, 5.717, 7.2], [4.946, 9.31, 7.002], [8.046, 2.132, 8.178], [9.552, 3.949, 9.818], [0.85, 7.84, 5.492], [1.298, 3.284, 5.27], [6.513, 5.808, 1.359], [1.35, 0.299, 0.577], [4.205, 0.308, 0.559], [8.019, 3.212, 1.371], [9.653, 0.888, 0.919], [0.98, 10.123, 7.108], [7.21, 5.673, 4.16], [7.551, 9.052, 3.91], [7.974, 5.609, 8.226], [2.647, 7.11, 2.532], [4.714, 7.392, 4.435], [4.106, 5.297, 9.1], [6.536, 3.995, 9.959], [2.916, 7.233, 7.47], [10.29, 4.727, 3.923], [3.573, 10.562, 9.39]]}}, "run_times": ["melt and quench on the learned potential PET-MAD-S 1.6 (with VASP's single points, to correct its pressure), 4 runs (98 atoms): 3,573 to 4,198 s each on 4 vCPUs (Intel Xeon).", "r²SCAN+rVV10 relaxation in VASP, 6 runs (97 to 98 atoms): 1,068 to 2,608 s each on 16 vCPUs (AMD EPYC, Intel Xeon).", "r²SCAN response to a field in VASP, 4 runs (97 to 98 atoms): 3,193 to 6,743 s each on 16 vCPUs (AMD EPYC).", "r²SCAN response to a field in VASP (again, by damped steps, as the Born charges had missed their sum rule), 3 runs (97 to 98 atoms): 7,053 to 7,201 s each on 16 vCPUs (AMD EPYC, Intel Xeon).", "r²SCAN+rVV10 force constants in VASP, 4 runs (97 to 98 atoms): 1,333 to 1,748 s each on 16 vCPUs (AMD EPYC).", "r²SCAN+rVV10 elastic constants in VASP, 6 runs (97 to 98 atoms): 2,208 to 4,363 s each on 16 vCPUs (AMD EPYC, Intel Xeon).", "HSE06 levels in VASP, 4 runs (97 to 98 atoms): 290 to 619 s each on 16 vCPUs (AMD EPYC, Intel Xeon).", "r²SCAN optical spectrum in VASP, 4 runs (97 to 98 atoms): 877 to 2,735 s each on 16 vCPUs (AMD EPYC, Intel Xeon).", "melt and quench on the learned potential PET-MAD-S 1.6 (with VASP's single points, to correct its pressure), 2 runs (97 atoms): 2,340 to 2,925 s each on 16 vCPUs (Intel Xeon)."]}